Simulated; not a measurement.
{"formula": "BaGdCl5", "space_group": "C2/c", "property": "infrared spectrum", "method": {"name": "r²SCAN+rVV10, from the harmonic vibrations at Γ and the Born charges, with those charges from Berry phases, and with the electronic permittivity in HSE06", "program": "dft", "known_error": "In our tests of r²SCAN on 200 measured infrared and Raman lines of 41 crystals, half of the frequencies were within 1.6% and nine in ten within 7%, soft ones worst, but no intensity was compared with a measurement; none of those tests was on a magnet."}, "notes": ["In our tests HSE06's electronic permittivity was 5% below the measured one in MnO, and 7 to 25% below PBEsol+U's in four oxides.", "By symmetry, the optical modes are 9Ag + 12Bg, seen in Raman spectra alone; and 8Au + 10Bu, seen in infrared spectra alone.", "Only a few kinds of bond are examined in naming a mode's motion, so it may also stretch others.", "The lines are at their harmonic, transverse frequencies. Stability away from Γ wasn't calculated. Intensities are areas, averaged over directions and for a mole of the formula as it's written. A relative one has the largest as 100, and is null where symmetry forbids the line. Brackets give the direction of the field that is absorbed. Only the main shares of the kinetic energy are given.", "The remaining notes are on the crystal's structure and ground state.", "The gap of a halide in r²SCAN+rVV10 is typically 25 to 35% too narrow, by our tests.", "r²SCAN+rVV10 can choose the wrong magnetic order, or give one to a crystal that really has none."], "caution": "The crystal's structure or ground state is in some doubt; see the notes after the results.", "values": {"infrared_active_lines": 18, "strongest_line_cm-1": 123, "its_intensity_km_per_mol": 226, "total_intensity_km_per_mol": 1249, "highest_polar_longitudinal_frequency_cm-1": 288, "lines": [{"frequency_cm-1": 29, "symmetry": "Bu (⊥ b)", "relative_intensity": 10, "raman_active": false, "kinetic_energy": "Ba 43%, Cl 41%, Gd 16%"}, {"frequency_cm-1": 51, "symmetry": "Bg", "relative_intensity": null, "raman_active": true, "kinetic_energy": "Ba 61%, Cl 21%, Gd 18%"}, {"frequency_cm-1": 64, "symmetry": "Bg", "relative_intensity": null, "raman_active": true, "kinetic_energy": "Gd 75%, Ba 18%"}, {"frequency_cm-1": 68, "symmetry": "Bg", "relative_intensity": null, "raman_active": true, "kinetic_energy": "Ba 71%, Gd 22%"}, {"frequency_cm-1": 71, "symmetry": "Bu (⊥ b)", "relative_intensity": 17, "raman_active": false, "kinetic_energy": "Cl 38%, Ba 31%, Gd 30%"}, {"frequency_cm-1": 74, "symmetry": "Ag", "relative_intensity": null, "raman_active": true, "kinetic_energy": "Ba 74%, Gd 19%"}, {"frequency_cm-1": 82, "symmetry": "Bu (⊥ b)", "relative_intensity": 21, "raman_active": false, "kinetic_energy": "Cl 67%, Ba 24%"}, {"frequency_cm-1": 88, "symmetry": "Bg", "relative_intensity": null, "raman_active": true, "kinetic_energy": "Cl 52%, Gd 28%, Ba 20%"}, {"frequency_cm-1": 94, "symmetry": "Au (∥ b)", "relative_intensity": 17, "raman_active": false, "kinetic_energy": "Ba 61%, Cl 21%, Gd 18%"}, {"frequency_cm-1": 105, "symmetry": "Bg", "relative_intensity": null, "raman_active": true, "kinetic_energy": "Cl 90%"}, {"frequency_cm-1": 109, "symmetry": "Bu (⊥ b)", "relative_intensity": 38, "raman_active": false, "kinetic_energy": "Cl 63%, Ba 32%"}, {"frequency_cm-1": 118, "symmetry": "Ag", "relative_intensity": null, "raman_active": true, "kinetic_energy": "Gd 54%, Cl 28%, Ba 18%"}, {"frequency_cm-1": 120, "symmetry": "Ag", "relative_intensity": null, "raman_active": true, "kinetic_energy": "Cl 99%"}, {"frequency_cm-1": 123, "symmetry": "Bu (⊥ b)", "relative_intensity": 100, "raman_active": false, "kinetic_energy": "Cl 67%, Gd 31%"}, {"frequency_cm-1": 123, "symmetry": "Bg", "relative_intensity": null, "raman_active": true, "kinetic_energy": "Cl 88%"}, {"frequency_cm-1": 135, "symmetry": "Au (∥ b)", "relative_intensity": 59, "raman_active": false, "kinetic_energy": "Cl 80%, Gd 18%"}, {"frequency_cm-1": 139, "symmetry": "Au (∥ b)", "relative_intensity": 0, "raman_active": false, "kinetic_energy": "Cl 99%"}, {"frequency_cm-1": 140, "symmetry": "Bg", "relative_intensity": null, "raman_active": true, "kinetic_energy": "Cl 63%, Gd 31%"}, {"frequency_cm-1": 146, "symmetry": "Bu (⊥ b)", "relative_intensity": 65, "raman_active": false, "kinetic_energy": "Cl 86%"}, {"frequency_cm-1": 147, "symmetry": "Bg", "relative_intensity": null, "raman_active": true, "kinetic_energy": "Cl 92%"}, {"frequency_cm-1": 151, "symmetry": "Au (∥ b)", "relative_intensity": 5, "raman_active": false, "kinetic_energy": "Cl 84%"}, {"frequency_cm-1": 157, "symmetry": "Bu (⊥ b)", "relative_intensity": 26, "raman_active": false, "kinetic_energy": "Cl 85%", "motion": "stretches Gd–Cl"}, {"frequency_cm-1": 163, "symmetry": "Ag", "relative_intensity": null, "raman_active": true, "kinetic_energy": "Cl 99%"}, {"frequency_cm-1": 166, "symmetry": "Ag", "relative_intensity": null, "raman_active": true, "kinetic_energy": "Cl 92%"}, {"frequency_cm-1": 179, "symmetry": "Bu (⊥ b)", "relative_intensity": 43, "raman_active": false, "kinetic_energy": "Cl 83%, Gd 17%", "motion": "stretches Gd–Cl"}, {"frequency_cm-1": 184, "symmetry": "Au (∥ b)", "relative_intensity": 62, "raman_active": false, "kinetic_energy": "Cl 92%"}, {"frequency_cm-1": 190, "symmetry": "Ag", "relative_intensity": null, "raman_active": true, "kinetic_energy": "Cl 93%"}, {"frequency_cm-1": 191, "symmetry": "Bg", "relative_intensity": null, "raman_active": true, "kinetic_energy": "Cl 92%", "motion": "stretches Gd–Cl"}, {"frequency_cm-1": 195, "symmetry": "Au (∥ b)", "relative_intensity": 10, "raman_active": false, "kinetic_energy": "Cl 97%", "motion": "stretches Gd–Cl"}, {"frequency_cm-1": 200, "symmetry": "Bu (⊥ b)", "relative_intensity": 16, "raman_active": false, "kinetic_energy": "Cl 97%", "motion": "stretches Gd–Cl"}, {"frequency_cm-1": 203, "symmetry": "Bg", "relative_intensity": null, "raman_active": true, "kinetic_energy": "Cl 96%", "motion": "stretches Gd–Cl"}, {"frequency_cm-1": 215, "symmetry": "Ag", "relative_intensity": null, "raman_active": true, "kinetic_energy": "Cl 99%", "motion": "stretches Gd–Cl"}, {"frequency_cm-1": 218, "symmetry": "Bg", "relative_intensity": null, "raman_active": true, "kinetic_energy": "Cl 95%", "motion": "stretches Gd–Cl"}, {"frequency_cm-1": 223, "symmetry": "Bu (⊥ b)", "relative_intensity": 20, "raman_active": false, "kinetic_energy": "Cl 96%", "motion": "stretches Gd–Cl"}, {"frequency_cm-1": 234, "symmetry": "Au (∥ b)", "relative_intensity": 20, "raman_active": false, "kinetic_energy": "Cl 95%", "motion": "stretches Gd–Cl"}, {"frequency_cm-1": 244, "symmetry": "Ag", "relative_intensity": null, "raman_active": true, "kinetic_energy": "Cl 84%, Gd 15%", "motion": "stretches Gd–Cl"}, {"frequency_cm-1": 245, "symmetry": "Bg", "relative_intensity": null, "raman_active": true, "kinetic_energy": "Cl 97%", "motion": "stretches Gd–Cl"}, {"frequency_cm-1": 263, "symmetry": "Ag", "relative_intensity": null, "raman_active": true, "kinetic_energy": "Cl 99%", "motion": "stretches Gd–Cl"}, {"frequency_cm-1": 267, "symmetry": "Au (∥ b)", "relative_intensity": 22, "raman_active": false, "kinetic_energy": "Cl 95%", "motion": "stretches Gd–Cl"}]}, "structure": {"cell": {"a": 5.503, "b": 19.169, "c": 6.802, "beta": 92.89}, "sites": [["Ba", "4e", 0, 0.1721, 0.25], ["Gd", "4e", 0, 0.4224, 0.25], ["Cl", "4e", 0, 0.8711, 0.25], ["Cl", "8f", 0.0074, 0.3108, 0.9959], ["Cl", "8f", 0.2453, 0.4678, 0.598]], "relaxed_in": "r²SCAN+rVV10", "starting_structure": "a calculated one from the Materials Project"}, "ground_state": {"method": "r²SCAN+rVV10", "program": "dft", "energy_above_hull_meV_per_atom": 0, "magnetic_order": "ferromagnetic", "kind_of_order_is_decided_in_this_method": false}, "notes_on_the_results": {"notes": ["The Born charges, as means over directions and each element's atoms, are 2.81 for Ba, 3.83 for Gd and −1.33 for Cl. A line's dipole needn't follow from the mean Born charges, since their principal values run from −2.12 to −0.62 for Cl.", "The remaining notes are on the crystal's structure and ground state.", "The magnetic order is undecided, since the lowest states are too close to rank with confidence."]}, "run_times": {"this_property": ["r²SCAN+rVV10 finite-difference Γ-point phonons with their ground state (14 atoms, 36 k-points, spin-polarised): 2.7 min on 16 vCPUs (AMD EPYC).", "r²SCAN+rVV10 single point with Berry-phase polarisation, 22 runs (14 atoms, 4×4×4 k-mesh, spin-polarised): 12 to 28 s each on 16 vCPUs, summing to 7.6 min.", "HSE06 single point (14 atoms, 10 k-points, spin-polarised): 17 s on 16 vCPUs (AMD EPYC).", "HSE06 DFPT permittivity and Born charges with their ground state (14 atoms, 10 k-points, further k-points of its own for the field's response, spin-polarised): 3.5 min on 32 vCPUs (AMD EPYC).", "Together these used 4.7 vCPU-hours."]}}